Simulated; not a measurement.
{"formula": "Mn2FeCoP2", "space_group": "Pmc2_1", "property": "Bader charges", "method": {"name": "r²SCAN, with Bader's analysis of the density", "program": "our DFT code", "known_error": "In our tests on over 100 crystals, our DFT code's and VASP's mean charges of an element differed by 0.01 e in the median, and by about 0.3 e at most, in perchlorates, where our DFT code's match a calculation with all the electrons."}, "notes": ["A Bader charge is not an oxidation state: in a salt it's usually smaller, and in an alloy it also counts how the atoms share the space.", "Our own script averages the atoms' charges, and gives any maximum of the density on a bond between two like atoms of a non-metal or metalloid to those atoms.", "Electrons between the atoms, as in an electride, count as an atom's unless the density has a maximum there.", "The remaining notes are on the crystal's structure and ground state.", "r²SCAN puts the magnetic metals Cr, Fe and Co too low in energy beside many of their compounds, so one that has been made can seem unstable, most of all where that element is among its competing phases.", "A non-collinear magnetic order, of which none was calculated, may be lower.", "r²SCAN can give a metal moments that are too large, or that the real one lacks, and can choose the wrong order.", "r²SCAN's large moments on Mn made several metals' volumes over 5% too large in our tests."], "caution": "The crystal's structure or ground state is in some doubt; see the notes after the results.", "structure": {"cell": {"a": 3.569, "b": 6.603, "c": 5.949}, "sites": [["Mn", "2a", 0, 0.0764, 0], ["Mn", "2b", 0.5, 0.4229, 0.0352], ["Fe", "2a", 0, 0.3142, 0.3677], ["Co", "2b", 0.5, 0.1838, 0.6638], ["P", "2a", 0, 0.3719, 0.7387], ["P", "2b", 0.5, 0.1242, 0.2973]], "relaxed_in": "r²SCAN", "starting_structure": "a calculated one from the Materials Project"}, "values": {"mean_charges_e": {"Mn": 0.87, "Fe": 0.16, "Co": -0.06, "P": -0.92}, "mean_basin_volumes_Å3": {"Mn": 10.1, "Fe": 10.3, "Co": 10.5, "P": 14.5}}, "ground_state": {"method": "r²SCAN", "program": "our DFT code", "energy_above_hull_meV_per_atom": 12, "magnetic_order": "antiferromagnetic"}, "notes_on_the_results": {"notes": ["The remaining notes are on the crystal's structure and ground state.", "Against the structure on which the magnetic orders were first compared, the lowest one's relaxation strains the crystal by up to 1.7% and shifts atoms by up to 0.05 Å."]}, "run_times": {"this_property": ["Our DFT code, r²SCAN single point with Bader charges (24 atoms, 330 k-points, spin-polarised): 1.7 min on 16 vCPUs (AMD EPYC)."]}}